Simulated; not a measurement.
{"formula": "C30H22Cl4CuN8O4", "space_group": "P-1", "property": "relaxed structure and formation energy", "method": {"name": "r²SCAN+rVV10", "program": "dft", "known_error": "On molecular and organic crystals with hydrogen in our tests, none with a Hubbard U, it put 14 formation energies 0.1 eV per atom below their measured enthalpies, and made volumes 5% too small, on average. Its competing phases and elements may have used one too. Put on one zero, their energies agreed within 0.13 meV per atom in nine of ten, but about one magnetic run in fifty ended in another state."}, "notes": ["The hull is built from a list of measured and predicted phases of these elements, in the same method. Most of those were relaxed by a learned potential and then loosely by DFT, which in a few left the potential's cell as it was.", "In our tests the cohesive energies of 22 transition metals missed by 0.4 eV per atom on average, and a compound carries its elements' errors in proportion.", "The formation energy leaves out zero-point energy, which matters with so much hydrogen.", "An organic compound can lie far above the hull and still keep, since its bonds change only over high barriers.", "The groups are judged by their atoms' distances, and leave out bonds to metals.", "A label such as C1 counts that element's sites, in the structure's order.", "The formation energy is relative to fcc Cu, graphite, O₂ molecules, N₂ molecules, H₂ molecules and Cl₂ molecules.", "Our list of phases has no other structure of this formula, so none was compared.", "r²SCAN binds monovalent Cu in oxides too weakly against divalent Cu and the metal, by about 0.1 eV for each Cu atom in our test against measurement. So it makes Cu₂O unstable against CuO and Cu, though the real one is stable.", "Without a U, the gap in r²SCAN+rVV10 of a compound with moments on an open d shell can be several times too narrow.", "r²SCAN+rVV10 can choose the wrong magnetic order, or give one to a crystal that really has none."], "caution": "Some of these results are doubtful; see the notes after them.", "values": {"formation_energy_eV_per_atom": -0.099, "energy_above_hull_meV_per_atom": 329, "cohesive_energy_eV_per_atom": 5.05, "band_gap_eV": 1.33, "gap_is_direct": false, "least_direct_gap_eV": 1.41, "density_g_per_cm3": 1.76, "volume_Å3_per_atom": 10.43, "magnetic_order": "ferromagnetic", "kind_of_order_is_decided_in_this_method": false, "net_moment_μB_per_formula_unit": 1.0, "covalent_groups_of_non_metals_per_formula_unit": {"C15H11Cl2N4O2": 2}, "dimensions_of_bonding": 1, "is_polar": false, "nearest_neighbours_Å": {"C–H": 1.08, "C–N": 1.16, "C–O": 1.22, "N–N": 1.27, "C–C": 1.38, "C–Cl": 1.72, "Cu–O": 1.97}, "neighbours": {"Cu": "2 O at 1.97 Å and 4 N (2 at 1.98 and 2 at 2.38 Å) [CuO₂N₄ octahedron, uneven bonds, angles 86 to 94°; 2 more N at 2.91 Å]", "C1, C2 and C9": "1 H at 1.08 Å and 2 C at 1.39 Å (C–C–C 119 to 121°)", "C3 and C6": "2 C at 1.39 to 1.44 Å and 1 N at 1.35 to 1.43 Å", "C4 and C11": "3 H at 1.09 Å and 1 C at 1.49 to 1.52 Å", "C5 and C13": "1 O at 1.22 to 1.25 Å, 1 N at 1.37 to 1.40 Å and 1 C at 1.44 to 1.45 Å", "C7 and C12": "2 C at 1.39 to 1.40 Å (120° apart) and 1 Cl at 1.72 Å", "C8": "2 H at 1.08 and 1.09 Å (109° apart), 1 N at 1.47 Å and 1 C at 1.52 Å (N–C–C 112°)", "C10 and C14": "3 C at 1.38 to 1.49 Å", "C15": "1 N at 1.16 Å and 1 C at 1.41 Å (N–C–C 178°)", "O1": "1 C at 1.25 Å and 1 Cu at 1.97 Å (C–O–Cu 123°)", "O2": "1 C at 1.22 Å", "N1": "1 N at 1.27 Å, 1 C at 1.43 Å (N–N–C 112°) and 1 Cu at 1.98 Å", "N2": "1 N at 1.27 Å and 1 C at 1.35 Å (N–N–C 123°)", "N3": "3 C (1 at 1.37, 1 at 1.40 and 1 at 1.47 Å)", "N4": "1 C at 1.16 Å and 1 Cu at 2.38 Å (C–N–Cu 136°)", "H1, H2, H3, H4, H5, H6, H7, H8, H9, H10 and H11": "1 C at 1.08 to 1.09 Å", "Cl1 and Cl2": "1 C at 1.72 Å"}, "lowest_mixture_of_other_formulas": [{"formula": "C", "share_of_atoms": 0.406}, {"formula": "NH4Cl", "space_group": "P-43m", "share_of_atoms": 0.348, "formation_energy_eV_per_atom": -0.706, "structure_is_from": "the Materials Project"}, {"formula": "NH4HCO3", "space_group": "Pccn", "share_of_atoms": 0.145, "formation_energy_eV_per_atom": -0.965, "structure_is_from": "the Materials Project"}, {"formula": "C3H3O3N3", "space_group": "C2/c", "share_of_atoms": 0.058, "formation_energy_eV_per_atom": -0.711, "structure_is_from": "the Materials Project"}, {"formula": "N2", "space_group": "P4_2/mnm", "share_of_atoms": 0.029, "formation_energy_eV_per_atom": -0.047, "structure_is_from": "the Materials Project"}, {"formula": "Cu", "share_of_atoms": 0.015}], "energy_above_that_mixture_meV_per_atom": 329}, "structure": {"cell": {"a": 7.495, "b": 7.932, "c": 13.002, "alpha": 75.54, "beta": 89.95, "gamma": 74.61}, "sites": [["Cu", "1a", 0, 0, 0], ["C", "2i", 0.0294, 0.9948, 0.7045], ["C", "2i", 0.0459, 0.9071, 0.3969], ["C", "2i", 0.089, 0.0314, 0.214], ["C", "2i", 0.1447, 0.379, 0.3474], ["C", "2i", 0.1631, 0.622, 0.0863], ["C", "2i", 0.1816, 0.5919, 0.9812], ["C", "2i", 0.2375, 0.8416, 0.4181], ["C", "2i", 0.2388, 0.5119, 0.28], ["C", "2i", 0.2797, 0.9587, 0.2324], ["C", "2i", 0.3052, 0.4316, 0.9662], ["C", "2i", 0.3223, 0.3972, 0.8586], ["C", "2i", 0.3547, 0.8678, 0.3353], ["C", "2i", 0.4009, 0.338, 0.16], ["C", "2i", 0.4144, 0.3115, 0.0535], ["C", "2i", 0.4407, 0.837, 0.9567], ["O", "2i", 0.0586, 0.7624, 0.1042], ["O", "2i", 0.5028, 0.2387, 0.2371], ["N", "2i", 0.0133, 0.1324, 0.1092], ["N", "2i", 0.0867, 0.71, 0.8922], ["N", "2i", 0.2623, 0.489, 0.1712], ["N", "2i", 0.3182, 0.9577, 0.9638], ["H", "2i", 0.01, 0.391, 0.3101], ["H", "2i", 0.0434, 0.117, 0.5387], ["H", "2i", 0.1234, 0.4095, 0.4247], ["H", "2i", 0.1782, 0.9399, 0.7212], ["H", "2i", 0.1569, 0.6504, 0.2713], ["H", "2i", 0.2305, 0.2399, 0.3606], ["H", "2i", 0.2165, 0.3321, 0.8441], ["H", "2i", 0.302, 0.5223, 0.7962], ["H", "2i", 0.37, 0.9778, 0.1681], ["H", "2i", 0.3764, 0.494, 0.3156], ["H", "2i", 0.4562, 0.304, 0.8538], ["Cl", "2i", 0.3271, 0.7334, 0.5466], ["Cl", "2i", 0.4078, 0.2116, 0.6409]], "relaxed_in": "r²SCAN+rVV10", "before_relaxation": {"source": "a measured one from the Crystallography Open Database", "space_group": "P-1", "cell": {"a": 7.642, "b": 8.378, "c": 13.35, "alpha": 72.4, "beta": 87.33, "gamma": 72.13}, "sites": [["Cu", "1a", 0, 0, 0], ["C", "2i", 0.0277, 0.9994, 0.7047], ["C", "2i", 0.0476, 0.9083, 0.3955], ["C", "2i", 0.0864, 0.0241, 0.2109], ["C", "2i", 0.1299, 0.3988, 0.3501], ["C", "2i", 0.1649, 0.6289, 0.0896], ["C", "2i", 0.1797, 0.6008, 0.9875], ["C", "2i", 0.2369, 0.8407, 0.4127], ["C", "2i", 0.239, 0.511, 0.2837], ["C", "2i", 0.276, 0.9526, 0.2287], ["C", "2i", 0.299, 0.4395, 0.974], ["C", "2i", 0.3102, 0.4113, 0.8694], ["C", "2i", 0.3506, 0.8628, 0.3303], ["C", "2i", 0.3953, 0.3377, 0.1674], ["C", "2i", 0.4049, 0.3195, 0.0617], ["C", "2i", 0.4516, 0.8322, 0.9494], ["O", "2i", 0.0657, 0.769, 0.1065], ["O", "2i", 0.4919, 0.2351, 0.2405], ["N", "2i", 0.0086, 0.1207, 0.105], ["N", "2i", 0.0843, 0.7199, 0.8994], ["N", "2i", 0.2614, 0.4924, 0.1752], ["N", "2i", 0.3337, 0.9491, 0.9579], ["H", "2i", 0.0043, 0.4442, 0.3231], ["H", "2i", 0.0286, 0.1088, 0.5485], ["H", "2i", 0.1346, 0.4008, 0.4214], ["H", "2i", 0.1548, 0.9526, 0.7163], ["H", "2i", 0.1772, 0.6333, 0.2785], ["H", "2i", 0.1815, 0.28, 0.348], ["H", "2i", 0.2089, 0.373, 0.8576], ["H", "2i", 0.3051, 0.5194, 0.8159], ["H", "2i", 0.3527, 0.9649, 0.1727], ["H", "2i", 0.3597, 0.4776, 0.318], ["H", "2i", 0.424, 0.3231, 0.8667], ["Cl", "2i", 0.3263, 0.7324, 0.541], ["Cl", "2i", 0.4137, 0.2203, 0.6502]]}}, "measured": ["Measured at 291 K: a = 7.642 Å, b = 8.378 Å, c = 13.350 Å, α = 72.40°, β = 87.33° and γ = 72.13° (You et al., Dalton transactions, 2010; COD 7025991). The relaxed volume is 7.0% smaller. In the measured cell, the relaxed fractional coordinates put every atom but H within 0.22 Å of its measured place, and every H within 0.52 Å. A measured place of H is often rough, above all where it was found with X-rays, which hardly see H and put it too near the atom that it is bonded to. One C atom's nearest O in the measured crystal lies at 1.19 Å, and in the relaxed one those two lie 1.22 Å apart. Either the calculation or the measurement may be at fault, since published coordinates are often much less sure than the cell."], "notes_on_the_results": {"notes": ["DFT reaches this structure both by itself and after a learned potential has taken the relaxation's first steps. No distortion of lower symmetry was looked for, except any that an order of spins or orbitals brings, so the crystal may be unstable against one.", "Another state ties with parallel spins, which are shown by convention.", "Its volume ends 7% smaller than in the measured structure from which it began. The calculation leaves out thermal and zero-point expansion.", "The strongest bonds, judged by their lengths, form chains, and the shortest contact between those is O–H at 2.41 Å. Between atoms other than H it is C–N at 3.06 Å.", "The magnetic order is undecided, since the lowest states are too close to rank with confidence. The spins lie 7.5 Å or more apart and hardly couple, so they would be paramagnetic at all but the lowest temperatures.", "The band gap runs from the top of the valence bands at the zone-boundary point k = (0.5, 0.5, 0.5) in the majority spin to the bottom of the conduction bands at the zone-boundary point k = (0, 0.5, 0.5) in the other. The least direct gap within one spin lies at the zone-boundary point k = (0.5, 0.5, 0.5). Here k is in the reciprocal axes of the conventional cell."]}, "run_times": {"relaxation_and_ground_state": ["The learned potential PET-MAD, first guess at the structure, which DFT may not use (69 atoms): 48 s on 4 vCPUs (Intel Xeon).", "r²SCAN+rVV10 single point, 23 runs: from 11 s (69 atoms, 18 k-points, spin-polarised, light settings) to 69 s (138 atoms, 24 k-points, spin-polarised, light settings) on 16 vCPUs (AMD EPYC), summing to 11 min.", "r²SCAN+rVV10 relaxation, 9 runs (spin-polarised): from 19 s (69 atoms, 18 k-points, 2 steps) to 3.2 min (69 atoms, 18 k-points, 17 steps) on 16 vCPUs (AMD EPYC), summing to 15 min.", "r²SCAN+rVV10 single point with band energies, 2 runs (69 atoms, 72 k-points, spin-polarised): 53 s (bands at 29 k-points) and 78 s (bands at 95 k-points) on 16 vCPUs (AMD EPYC).", "Together these used 7.5 vCPU-hours."]}}